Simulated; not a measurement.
{"formula": "CsDySiS4", "space_group": "P2_12_12_1", "property": "effective masses", "method": {"name": "r²SCAN+rVV10 without spin–orbit coupling or phonons, as the bare bands' conductivity masses, averaged over each edge's carriers at 300 K", "program": "Our DFT code and BoltzTraP2 26.3.1", "known_error": "We have no test with 4f electrons in the core, and in our tests against HSE06 with spin–orbit coupling, r²SCAN's mean masses were 8% off for the electrons of 12 semiconductors and 13% off for the holes of nine, which were mostly too light."}, "notes": ["A carrier's mass is the harmonic mean over directions.", "The distance to the next band is the least at one k-point, among the states within 0.1 eV of the edge.", "Real 4f levels, which are left out, can lie within the gap, and then take the place of a band edge.", "Values are capped at 50 mₑ. A heavier mass is only rough, and the interpolation's noise can make it far too light.", "Coordinates of k are in the reciprocal axes of the conventional cell.", "The remaining notes are on the crystal's structure and ground state.", "Dy is calculated as trivalent, with its 4f electrons held in the core, so their moment and levels are left out. Its PAW file is pslibrary's, regenerated with an added f projector that was set by agreement with VASP.", "The gap in r²SCAN+rVV10 is usually too narrow, but the 4f levels that are left out, above all Pr's and Tb's, can really lie inside a wide gap, and make the real one narrower still."], "structure": {"cell": {"a": 6.3, "b": 6.656, "c": 17.561}, "sites": [["Cs", "4a", -0.0009, 0.0102, 0.0313], ["Dy", "4a", 0.2074, 0.5178, 0.7281], ["Si", "4a", 0.21, 0.0201, 0.3332], ["S", "4a", 0.0556, 0.5155, 0.0949], ["S", "4a", 0.0657, 0.7471, 0.8539], ["S", "4a", 0.1036, 0.2458, 0.8449], ["S", "4a", 0.109, 0.0742, 0.22]], "relaxed_in": "r²SCAN+rVV10", "starting_structure": "a measured one from the Crystallography Open Database"}, "values": {"electron_mass_mₑ": 1.6, "electron_masses_by_direction_mₑ": {"along b": 0.84, "along a": 1.4, "along c": "over 50"}, "electron_density_of_states_mass_mₑ": 2.9, "effective_density_of_conduction_states_at_300_K_per_cm3": 1.3e+20, "conduction_bottom_at": "zone-boundary point k = (0.5, 0, 0.5)", "distance_to_the_next_conduction_band_eV": 0.0, "hole_mass_mₑ": 2.2, "hole_masses_by_direction_mₑ": {"along b": 0.98, "along a": 3.0, "along c": "over 50"}, "hole_density_of_states_mass_mₑ": 4.8, "effective_density_of_valence_states_at_300_K_per_cm3": 2.6e+20, "valence_top_at": "near k = (0.33, 0, 0)", "distance_to_the_next_valence_band_eV": 0.0}, "ground_state": {"method": "r²SCAN+rVV10", "program": "our DFT code", "energy_above_hull_meV_per_atom": 0, "magnetic_order_without_4f_moments": "none"}, "notes_on_the_results": {"notes": ["Electrons, whose edge lies at the zone-boundary point k = (0.5, 0, 0.5): 0.84 mₑ along b, 1.38 along a and 250 along c, with a harmonic mean of 1.57. Their density-of-states mass, with all bands and valleys, is 2.94 mₑ. Two bands meet at the edge.", "Holes, whose edge lies at a point near k = (0.33, 0, 0): 0.98 mₑ along b, 2.99 along a and 130 along c, with a harmonic mean of 2.20. Their density-of-states mass, with all bands and valleys, is 4.79 mₑ. At the edge's own wavevector, the next band lies 0.01 eV lower. Among the states within 0.1 eV of the edge, that vertical distance falls to zero.", "The remaining notes are on the crystal's structure and ground state.", "An estimate puts this formula's other structure higher. It rests on a stored DFT result in our DFT code's r²SCAN, shifted by a fit to the scale of our DFT code's r²SCAN+rVV10. Only the shift depends on a structure that a learned potential relaxed."]}, "run_times": {"this_property": ["Our DFT code, r²SCAN+rVV10 single point with band energies, 6 runs (28 atoms, 12 k-points): from 25 s (bands at 24 k-points) to 2.5 min (bands at 320 k-points) on 16 vCPUs, summing to 8.3 min.", "Our DFT code, r²SCAN+rVV10 single point with band energies (28 atoms, 12 k-points, bands at 2 k-points): 31 s on 4 vCPUs (AMD EPYC).", "BoltzTraP2, band interpolation and Boltzmann transport (28 atoms, 12 bands, 370 irreducible k-points): 13 s on 4 vCPUs (Intel Xeon).", "Together these used 2.3 vCPU-hours."]}}